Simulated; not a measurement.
{"formula": "RbAg5Se3", "space_group": "P4/nbm", "property": "electric field gradients and quadrupole couplings", "method": {"name": "r²SCAN", "program": "dft", "known_error": "In our tests on 74 crystals, 83 quadrupole couplings of various elements lay typically 10% from the measured ones, and within 25% four times in five, though small ones can be far off."}, "notes": ["The gradients are for atoms at rest. Vzz is the tensor's principal value of largest size. A coupling is the size of eQVzz/h, for the isotope's tabulated quadrupole moment Q (Stone, IAEA, INDC(NDS)-0833, 2021). A site's number counts its element's sites in the structure's order.", "The remaining notes are on the crystal's structure and ground state.", "r²SCAN puts Cu's and Ag's filled d levels too high, so such a compound's gap is typically 0.6 to 1.1 eV too narrow, and can close."], "values": {"sites": {"Rb": {"Vzz_1e21_V_per_m2": -1.08, "asymmetry": 0.0, "Vzz_axis": "along c", "isotope": "87Rb", "quadrupole_coupling_size_MHz": 3.5, "highest_NQR_line_MHz": 1.75}, "Ag1": {"Vzz_1e21_V_per_m2": 3.21, "asymmetry": 0.0}, "Ag2": {"Vzz_1e21_V_per_m2": 11.3, "asymmetry": 0.35}, "Se1": {"Vzz_1e21_V_per_m2": 3.65, "asymmetry": 0.0}, "Se2": {"Vzz_1e21_V_per_m2": 8.78, "asymmetry": 0.0}}}, "structure": {"origin_choice": 2, "cell": {"a": 6.001, "c": 11.458}, "sites": [["Rb", "2c", 0.75, 0.25, 0], ["Ag", "2b", 0.25, 0.25, 0.5], ["Ag", "8m", 0.0558, 0.9442, 0.3111], ["Se", "2d", 0.75, 0.25, 0.5], ["Se", "4g", 0.25, 0.25, 0.1758]], "relaxed_in": "r²SCAN", "starting_structure": "a measured one from the Crystallography Open Database"}, "ground_state": {"method": "r²SCAN", "program": "dft", "energy_above_hull_meV_per_atom": 7, "magnetic_order": "none"}, "notes_on_the_results": {"notes": ["At Ag1, Ag2, Se1 and Se2, a coarser mesh of k-points may change the gradient by up to a quarter, or by 0.04 × 10²¹ V/m² where it is small."]}, "run_times": {"this_property": ["r²SCAN single point with electric field gradients (18 atoms, 486 k-points): 21 s on 16 vCPUs (AMD EPYC).", "r²SCAN single point with electric field gradients (18 atoms, 192 k-points): 35 s on 4 vCPUs (AMD EPYC).", "Together these used 7.9 vCPU-minutes."]}}